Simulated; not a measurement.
{"formula": "Ba2YCu4O8", "space_group": "Cmmm", "property": "band gap", "method": {"name": "HSE06, without phonons or spin–orbit coupling", "program": "dft", "known_error": "In our tests HSE06 left no gap in two magnets that are measured to have one of about 1 eV or more."}, "notes": ["The calculation keeps the crystal's symmetry, so it could miss a gap that needs orbitals or charges to order, or atoms to pair.", "The remaining notes are on the crystal's structure and ground state.", "Without a U, r²SCAN can turn an insulating oxide or halide with moments into a metal.", "r²SCAN can give a metal moments that are too large, or that the real one lacks, and can choose the wrong order."], "caution": "Some of these results are doubtful; see the notes after them.", "structure": {"cell": {"a": 3.854, "b": 27.1, "c": 3.857}, "sites": [["Ba", "4i", 0, 0.1352, 0], ["Y", "2a", 0, 0, 0], ["Cu", "4j", 0, 0.2872, 0.5], ["Cu", "4j", 0, 0.4389, 0.5], ["O", "4i", 0, 0.4472, 0], ["O", "4j", 0, 0.0525, 0.5], ["O", "4j", 0, 0.2182, 0.5], ["O", "4j", 0, 0.3543, 0.5]], "relaxed_in": "r²SCAN", "starting_structure": "a measured one from the Crystallography Open Database"}, "values": {"band_gap_eV": 0.0, "sizes_of_the_largest_moments_within_atomic_spheres_μB": {"Cu": 0.69}}, "ground_state": {"method": "r²SCAN", "program": "dft", "energy_above_hull_meV_per_atom": 0, "band_gap_eV": 0.0, "magnetic_order": "antiferromagnetic"}, "notes_on_the_results": {"notes": ["The bands touch, cross or nearly do, so any gap is under 0.05 eV.", "The band edges aren't followed once the gap has closed, so how far the bands overlap or have crossed is unknown.", "HSE06's run for the gap ends with other moments than the ground state's: the net moment per formula unit goes from 0.00 to 1.00 μB and the moment on one Cu goes from 0.02 to 0.51 μB.", "The remaining notes are on the crystal's structure and ground state.", "Learned potentials relaxed some other structures of this formula and put them higher, and DFT didn't calculate them, so one may still be lower."]}, "run_times": {"this_property": ["HSE06 single point with band energies, 4 runs (30 atoms, 48 k-points, spin-polarised): from 30 min to 2.5 h (both of those: bands at 2 k-points) on 32 vCPUs, summing to 5.3 h.", "PBEsol+U single point, 2 runs (30 atoms, 9 k-points, spin-polarised): 11 to 12 s each on 4 vCPUs (AMD EPYC).", "PBEsol+U search for the lowest filling of the orbitals (30 atoms, 9 k-points, spin-polarised, light settings): 65 s on 4 vCPUs (AMD EPYC).", "Together these used 170 vCPU-hours."]}}